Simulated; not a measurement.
{"film": "amorphous In–Ga–Zn oxide (In:Ga:Zn = 10:1:1)", "defect": "one Cl in place of an O", "method": "Plane-wave PAW DFT in our DFT code, at the one k-point (¼, ¼, ¼) and at the film's own fixed lattice. r²SCAN found the structures, with the middle of a smooth cutoff at 330 eV in the searches and then at 540 eV. HSE06, DD-PBE0 and HISS are single points at those structures, at 510 eV. DD-PBE0 has 1/ε∞ = 0.25 of exact exchange, by the film's calculated ε∞, and HISS is a double range-separated hybrid. An even number of electrons was relaxed without spin, and then tested for a lower magnetic state in r²SCAN, but not in the hybrids. \"HSE06, relaxed\" is no single point, but has each structure converged again in HSE06. At each charge DFT relaxed starting structures about the site. Where a first round of those gave a form of the wanted sort, with an even number of electrons, a learned potential proposed more. The lowest form of that sort was taken, which needn't be the lowest in the cell. Where hops were searched, it then settled, step by step, into any lower minimum that it reaches with its charge kept, either over less than 0.2 eV or, if that minimum is no hop away, by a way no higher than its lowest hop. The film wasn't annealed about it. At +1 it's the ion Cl⁻ at the chosen O's site, or within 2.5 Å of it. At −1, r²SCAN searched for a form that traps two further electrons on metals, of which one lies within 4.2 Å of that site or of the ion. Where there is none, or the level (+1/−1) lies over the conduction edge, it's a shallow donor as far as this search shows, and any such trap is at most metastable. Its starts had the ion at or beside its site, so that form and level are for an ion that has had no time to diffuse away. Parting into a neutral vacancy and a distant ion is often lower, and is estimated apart, where both were calculated. That adds the vacancy's formation energy to that of the added ion that is its cell's lowest in r²SCAN, with no interaction or barrier. Charge 0 wasn't searched, since all three traps of one electron that we tested gave it to the band in a larger cell. A formation energy has the Fermi level at the same method's conduction edge, counts Cl from ½Cl₂ and O from ½O₂ at rest, and has Kumagai and Oba's correction for a charge's images. A level (q/q′) is the Fermi level at which those charges' lowest forms tie. Unless they say otherwise, levels are counted from the same method's conduction edge in the perfect cell, with its atoms at rest, so a positive one is in the band. The valence edge is that cell's highest filled level, and a level under it means that the holes would rather be in the band. Two charges' forms may lie at different places, and what is calculated from both then includes the energy of that move. A site that has no such form, as one that traps nothing, has no value. Two sites that lead to one form count once. Each quantity is over the sites that have it in all the methods shown, if there are at least four, and a method that lacks over a fifth of its sites isn't shown. Any groups are by the metals about the defect's anion, or for a level or a filling about the O that was taken out.", "film's_making": "The film is modelled by 7 cubic, periodic and stoichiometric cells of 177 atoms, with no surface and no hydrogen of their own. A learned potential cooled each from a melt, at 30 K/ps from 1,900 to 700 K, at no pressure. Most compositions were cooled more slowly, but those like this one then tend to crystallise. 1 more of this film's cells was dropped for beginning to crystallise. r²SCAN relaxed the cells to zero pressure, though a cube keeps a shear stress of about 1 GPa, and aged them: it put a vacancy (neutral, and +2) or a proton at each O, or a hydride beside each metal atom, relaxed, undid that and relaxed again, and kept any form that was over 0.04 eV lower with no O–O or metal–metal bond. A wider search can still find lower ones. A sputtered or ALD film isn't made so, and its structure may differ.", "known_errors": {"levels": "At 30 sites of ten such defects in three compositions, r²SCAN's search was repeated with up to twice the starts and other random shakes. Of their 55 forms, 51 kept their energy within 0.05 eV. The other four differed by 0.3 to 0.5 eV (20 to 35% of r²SCAN's mean gap), two each way, so a search can miss a lower form. The two that fell were among the five traps beside F or Cl, so the level (+1/−1) may well be too high, there by 0.15 eV. In cells four times as large, relaxed again in r²SCAN at the lower cutoff and with no new search, 55 formation energies moved by 0.13 eV, and 39 levels by 0.12 (root mean squares; both about 9% of that gap). Those of charged added O, of two holes and of two trapped electrons moved by up to 0.5. At the same structures, 16 r²SCAN levels differed in VASP by 0.04 eV, and 47 formation energies by 0.08 (root mean squares; 3 and 6% of that gap). At 15 sites this defect's formation energy at +1 was higher there, by 0.13 eV (9%) on average, for a reason that we haven't traced. From each method's conduction edge, 27 two-electron levels of added O, and of N, F or Cl in an O's place, lay on average 0.60 eV higher in r²SCAN than in the RPA with G₀W₀'s edge, and 0.42 higher in HSE06 (20 and 14% of G₀W₀'s gap). DD-PBE0's and HISS's differed from the RPA's by 2 and 4% of it (root mean squares)."}, "lab_check": {"levels": "No energy or level of this defect in an amorphous film was compared with a measurement, so those and their trends with composition are unchecked. In crystals, the enthalpies of making ZnCl₂, GaCl₃ and InCl₃ from their metals' oxides and Cl₂, with O₂ given off, were compared with measured ones, at 298 K and with r²SCAN's harmonic modes. HSE06's were 0.06 eV off for each Cl (a root mean square; 25% of these small enthalpies), within our bar of 0.2 eV, r²SCAN's 28%, DD-PBE0's 24% and HISS's 9%. HSE06's changes between metals were off by 12% of the measured changes, within our bar of 50%. None has dispersion, which would lower these open crystals, so errors may cancel there. HSE06's gap of amorphous InGaZnO₄ is 21% under measured ones, and DD-PBE0's and HISS's are 8 to 9% over."}, "density_g/cm³": 6.57, "sites": "7 in 7 cells, each an O that was chosen at random, apart from its cell's others", "of_which_are_in_a_lower_form_of_their_cell,_to_which_the_defect_led,_and_needn't_be_typical": 1, "of_which_had_their_hops_searched,_and_so_could_settle_lower": 7, "mean_gap_eV": {"r²SCAN": 1.03, "HSE06": 2.05, "DD-PBE0": 2.74, "HISS": 2.95, "HSE06, relaxed": 2.11}, "sites_with_a_form_from_r²SCAN's_search,_by_charge": {"+1": 7, "−1": 4}, "sites_with_no_trap_for_further_electrons_at_the_defect_in_r²SCAN,_which_alone_searched_them": 3, "sites_with_both_even_charges,_by_the_stablest_at_the_conduction_edge": {"r²SCAN": {"+1": 4}, "HSE06": {"+1": 4}, "DD-PBE0": {"+1": 4}, "HISS": {"+1": 4}, "HSE06, relaxed": {"+1": 4}}, "the formation energy at charge +1, in eV": {"sites": 7, "mean": {"r²SCAN": 1.08, "HSE06": 1.28, "DD-PBE0": 1.58, "HISS": 1.67, "HSE06, relaxed": 1.33}, "standard_deviation": {"r²SCAN": 0.71, "HSE06": 0.72, "DD-PBE0": 0.72, "HISS": 0.81, "HSE06, relaxed": 0.74}, "least": {"r²SCAN": 0.41, "HSE06": 0.65, "DD-PBE0": 0.95, "HISS": 0.72, "HSE06, relaxed": 0.66}, "most": {"r²SCAN": 2.47, "HSE06": 2.68, "DD-PBE0": 2.98, "HISS": 3.16, "HSE06, relaxed": 2.71}, "note": "At 3 of the 7 sites r²SCAN found no trap for further electrons at the defect."}, "the Fermi level at which the ion at charge +1 would take two electrons and part into a neutral vacancy and a distant ion, from the conduction edge, in eV": {"sites": 4, "mean": {"r²SCAN": 0.63, "HSE06": 0.54, "DD-PBE0": 0.24, "HISS": 0.28, "HSE06, relaxed": 0.5}, "standard_deviation": {"r²SCAN": 0.5, "HSE06": 0.58, "DD-PBE0": 0.59, "HISS": 0.72, "HSE06, relaxed": 0.58}, "least": {"r²SCAN": 0.01, "HSE06": -0.07, "DD-PBE0": -0.37, "HISS": -0.31, "HSE06, relaxed": -0.12}, "most": {"r²SCAN": 1.22, "HSE06": 1.33, "DD-PBE0": 1.03, "HISS": 1.33, "HSE06, relaxed": 1.29}, "note": "Those that have it needn't be typical. At 1 of the 4 the vacancy is shallow in r²SCAN."}, "the energy of filling the same site's vacancy from ½Cl₂, from charge 0 to +1, with electrons at the conduction edge, in eV": {"sites": 4, "mean": {"r²SCAN": -2.29, "HSE06": -1.92, "DD-PBE0": -1.64, "HISS": -2.02, "HSE06, relaxed": -1.88}, "standard_deviation": {"r²SCAN": 0.71, "HSE06": 0.94, "DD-PBE0": 0.95, "HISS": 1.26, "HSE06, relaxed": 0.94}, "least": {"r²SCAN": -3.24, "HSE06": -3.26, "DD-PBE0": -3.0, "HISS": -3.86, "HSE06, relaxed": -3.22}, "most": {"r²SCAN": -1.55, "HSE06": -1.06, "DD-PBE0": -0.79, "HISS": -1.05, "HSE06, relaxed": -1.02}, "note": "Those that have it needn't be typical."}, "the energy of filling the same site's vacancy from ½Cl₂, from charge +2 to +1, with electrons at the conduction edge, in eV": {"sites": 5, "mean": {"r²SCAN": -1.58, "HSE06": -1.52, "DD-PBE0": -1.84, "HISS": -2.25, "HSE06, relaxed": -1.55}, "standard_deviation": {"r²SCAN": 0.34, "HSE06": 0.28, "DD-PBE0": 0.28, "HISS": 0.33, "HSE06, relaxed": 0.29}, "least": {"r²SCAN": -2.01, "HSE06": -2.0, "DD-PBE0": -2.32, "HISS": -2.77, "HSE06, relaxed": -2.04}, "most": {"r²SCAN": -1.14, "HSE06": -1.35, "DD-PBE0": -1.68, "HISS": -2.02, "HSE06, relaxed": -1.35}, "note": "Those that have it needn't be typical."}, "the level (+1/−1) from the conduction edge, in eV": {"sites": 4, "mean": {"r²SCAN": 0.93, "HSE06": 0.8, "DD-PBE0": 0.49, "HISS": 0.5, "HSE06, relaxed": 0.75}, "standard_deviation": {"r²SCAN": 0.28, "HSE06": 0.28, "DD-PBE0": 0.28, "HISS": 0.29, "HSE06, relaxed": 0.28}, "least": {"r²SCAN": 0.66, "HSE06": 0.52, "DD-PBE0": 0.21, "HISS": 0.2, "HSE06, relaxed": 0.46}, "most": {"r²SCAN": 1.25, "HSE06": 1.1, "DD-PBE0": 0.81, "HISS": 0.81, "HSE06, relaxed": 1.05}, "note": "It leaves out the 3 at which r²SCAN found no trap. At 3 of the 4 the trap is shallow in r²SCAN, and a larger cell may not hold it."}, "the formation energy at charge −1, in eV": {"sites": 4, "mean": {"r²SCAN": 2.76, "HSE06": 2.75, "DD-PBE0": 2.45, "HISS": 2.61, "HSE06, relaxed": 2.71}, "standard_deviation": {"r²SCAN": 0.2, "HSE06": 0.12, "DD-PBE0": 0.13, "HISS": 0.12, "HSE06, relaxed": 0.12}, "least": {"r²SCAN": 2.47, "HSE06": 2.59, "DD-PBE0": 2.28, "HISS": 2.47, "HSE06, relaxed": 2.54}, "most": {"r²SCAN": 2.91, "HSE06": 2.88, "DD-PBE0": 2.59, "HISS": 2.74, "HSE06, relaxed": 2.8}, "note": "Those that have it needn't be typical. At 3 of the 7 sites r²SCAN found no trap for further electrons at the defect. At 3 of the 4 the trap is shallow in r²SCAN, and a larger cell may not hold it."}}